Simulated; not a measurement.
{"formula": "Sm3Ga", "space_group": "Pm-3m", "property": "plasma frequency and Fermi velocity", "method": {"name": "r²SCAN", "program": "Our DFT code and BoltzTraP2 26.3.1", "known_error": "In our tests on 28 metals, its plasma frequencies missed the measured ones by 13% in the median and were mostly too high, most of all in the magnets Fe and FeSn, at 1.7 and 2.6 times the measured."}, "notes": ["BoltzTraP2 interpolated the bands from 85 irreducible k-points. The sums over the Fermi surface are at 300 K, without spin–orbit coupling. The plasma frequency is Drude's, unscreened. All electrons are taken to have one mean free path λ, which isn't calculated. Correlations that make electrons heavier are left out.", "The remaining notes are on the crystal's structure and ground state.", "A real form can lie above another if it is made at high pressure or temperature. DFT can also misrank two forms, as r²SCAN puts rutile above anatase, and hcp Co above bcc.", "Sm is calculated as trivalent, with its 4f electrons held in the core, so their moment and levels are left out. Its PAW file is pslibrary's, regenerated with an added f projector that was set by agreement with VASP."], "structure": {"cell": {"a": 4.78}, "sites": [["Sm", "3c", 0, 0.5, 0.5], ["Ga", "1a", 0, 0, 0]], "relaxed_in": "r²SCAN", "starting_structure": "a calculated one from the Materials Project"}, "values": {"plasma_frequency_eV": 4.0, "rms_fermi_velocity_1e5_m_per_s": 3.84, "resistivity_times_mean_free_path_1e-16_ohm_m2": 12.4}, "ground_state": {"method": "r²SCAN", "program": "our DFT code", "energy_above_hull_meV_per_atom": 81, "magnetic_order_without_4f_moments": "none"}, "notes_on_the_results": {"notes": ["On their own k-mesh, these sums have 1.13 states per eV and atom at the Fermi level.", "The remaining notes are on the crystal's structure and ground state.", "Another structure of this formula, one from Alexandria in space group Immm, lies 31 meV per atom below the crystal."]}, "run_times": {"this_property": ["Our DFT code, r²SCAN single point with band energies, 3 runs (4 atoms, 500 k-points): from 9 s (bands at 40 k-points) to 17 s (bands at 320 k-points) on 4 vCPUs (AMD EPYC), summing to 36 s.", "BoltzTraP2, band interpolation and Boltzmann transport, 2 runs (4 atoms, 4 bands): 4 s (85 irreducible k-points) and 5 s (40 irreducible k-points) on 4 vCPUs (Intel Xeon).", "Together these used 3.0 vCPU-minutes."]}}